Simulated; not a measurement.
{"formula": "MgTi4Ru5", "space_group": "P4/mmm", "property": "electric field gradients and quadrupole couplings", "method": {"name": "r²SCAN", "program": "dft", "known_error": "In our tests on 74 crystals, 83 quadrupole couplings of various elements lay typically 10% from the measured ones, and within 25% four times in five, though small ones can be far off."}, "caution": "Some of these results are doubtful; see the notes after them.", "values": {"sites": null}, "structure": {"cell": {"a": 3.069, "c": 15.442}, "sites": [["Mg", "1a", 0, 0, 0], ["Ti", "2g", 0, 0, 0.1983], ["Ti", "2g", 0, 0, 0.3995], ["Ru", "1d", 0.5, 0.5, 0.5], ["Ru", "2h", 0.5, 0.5, 0.1102], ["Ru", "2h", 0.5, 0.5, 0.3042]], "relaxed_in": "r²SCAN", "starting_structure": "a calculated one from the Alexandria database"}, "ground_state": {"method": "r²SCAN", "program": "dft", "energy_above_hull_meV_per_atom": 12, "magnetic_order": "none"}, "notes_on_the_results": {"notes": ["The gradients are for atoms at rest. Vzz is the tensor's principal value of largest size, in 10²¹ V/m², and η its asymmetry. C_Q is the size of eQVzz/h, for ⁴⁹Ti, which has spin 7/2 and Q = +247 mb (Stone, IAEA, INDC(NDS)-0833, 2021). A site's number counts its element's sites in the structure's order. None is given as a value, since a gradient at Ti didn't settle.", "At Ti1, Vzz = +0.47 along c and η = 0, so ⁴⁹Ti has C_Q = 2.78 MHz and its highest NQR line at 0.595 MHz.", "The gradient at Ti2 didn't settle, since its Vzz of about −0.02 changes by 0.05 on a coarser mesh of k-points.", "Vzz at other sites: Mg −0.05, Ru1 −0.16, Ru2 +0.79, Ru3 +0.16. Vzz at Ru1 and Ru3 is unsure, since it changes much with the k-points.", "At another element's site that isn't called unsure, a coarser mesh of k-points may change the gradient by up to a quarter, or by 0.04 × 10²¹ V/m² where it is small."]}, "run_times": {"this_property": ["r²SCAN single point with electric field gradients (10 atoms, 2,888 k-points): 22 s on 16 vCPUs (AMD EPYC).", "r²SCAN single point with electric field gradients (10 atoms, 1,350 k-points): 31 s on 4 vCPUs (AMD EPYC).", "Together these used 7.9 vCPU-minutes."]}}